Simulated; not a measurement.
{"formula": "ZrPd5Sn", "space_group": "P4/mmm", "property": "electric field gradients and quadrupole couplings", "method": {"name": "r²SCAN", "program": "our DFT code", "known_error": "In our tests on 74 crystals, 83 quadrupole couplings of various elements lay typically 10% from the measured ones, and within 25% four times in five, though small ones can be far off."}, "notes": ["The gradients are for atoms at rest. Vzz is the tensor's principal value of largest size. A coupling is the size of eQVzz/h, for the isotope's tabulated quadrupole moment Q (Stone, IAEA, INDC(NDS)-0833, 2021). A site's number counts its element's sites in the structure's order.", "Spin–orbit coupling is left out, which can move the gradients at and beside Sn. In our tests it moved some heavy elements' by next to nothing, and Bi's in Bi₂Se₃ by over half."], "caution": "Some of these results are doubtful; see the notes after them.", "values": {"sites": {"Zr": {"Vzz_1e21_V_per_m2": 0.19, "asymmetry": 0.0, "isotope": "91Zr", "quadrupole_coupling_size_MHz": 0.808, "highest_NQR_line_MHz": 0.242}, "Pd1": {"Vzz_1e21_V_per_m2": -7.88, "asymmetry": 0.0, "Vzz_axis": "along c", "isotope": "105Pd", "quadrupole_coupling_size_MHz": 126, "highest_NQR_line_MHz": 37.7}, "Pd2": {"Vzz_1e21_V_per_m2": -5.99, "asymmetry": 0.47, "Vzz_axis": "at right angles to c", "isotope": "105Pd", "quadrupole_coupling_size_MHz": 95.6, "highest_NQR_line_MHz": 27.6}, "Sn": {"Vzz_1e21_V_per_m2": -3.45, "asymmetry": 0.0}}}, "structure": {"cell": {"a": 4.049, "c": 7.403}, "sites": [["Zr", "1a", 0, 0, 0], ["Pd", "1c", 0.5, 0.5, 0], ["Pd", "4i", 0, 0.5, 0.2623], ["Sn", "1d", 0.5, 0.5, 0.5]], "relaxed_in": "r²SCAN", "starting_structure": "a calculated one from the Alexandria database"}, "ground_state": {"method": "r²SCAN", "program": "our DFT code", "energy_above_hull_meV_per_atom": 30, "magnetic_order": "none"}, "notes_on_the_results": {"notes": ["By Löwdin's projections, Pd1's d orbitals hold 9.30 electrons, and dxy + dx²−y² − (dxz + dyz)/2 − dz² is −0.06, with z along the axis of Vzz; Pd2's d orbitals hold 9.32 electrons, and dxy + dx²−y² − (dxz + dyz)/2 − dz² is +0.02, with z along the axis of Vzz. These counts move charge from anions to cations, so they compare only between sites with like neighbours, and to about 0.03 electron. A positive imbalance makes Vzz more positive, but uneven p orbitals, which aren't counted, often outweigh it.", "The gradient at Pd1 and Pd2 is what is left of large parts that cancel. In our repeats of gradients over 0.3 × 10²¹ V/m² that passed our other checks, our DFT code's and VASP's sizes differed by over a quarter at 3 of 36 sites of Pd and 12 of 55 of Pt.", "At Zr and Sn, a coarser mesh of k-points may change the gradient by up to a quarter, or by 0.04 × 10²¹ V/m² where it is small."]}, "run_times": {"this_property": ["Our DFT code, r²SCAN single point with electric field gradients (7 atoms, 3,136 k-points): 14 s on 16 vCPUs (AMD EPYC).", "Our DFT code, r²SCAN single point with electric field gradients (7 atoms, 1,452 k-points): 22 s on 4 vCPUs (AMD EPYC).", "Our DFT code, r²SCAN single point (7 atoms, 720 k-points): 18 s on 4 vCPUs (AMD EPYC).", "Together these used 6.4 vCPU-minutes."]}}